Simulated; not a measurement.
{"formula": "Sc3RhIr2Sn3", "space_group": "P-62m", "property": "orbital make-up of the electronic states", "method": {"name": "r²SCAN, with Löwdin's projections of the states", "program": "our DFT code", "known_error": "In our tests on 61 crystals, our DFT code and VASP agreed within 0.05 eV on a centre and 1 point on a share nine times in ten, but another choice of orbitals often changes a share by 10 to 60% of itself, and typically moves a centre by 0.1 eV, or by 0.3 for an early metal's d and 0.7 for a metal's p."}, "notes": ["Our DFT code projects the states on free atoms' orbitals, made orthogonal by Löwdin's method, and our own script averages over energy, so counts and shares are approximate.", "A shell's centre is the mean energy of the middle 80% of its filled states, over all its element's atoms, and its marks are the means around their 10% and 90% points. Its count includes its share of the bonds, so a formally empty shell has one too.", "Energies are from the Fermi level, and states are counted down to −12 eV, or −17 for Sc 3d, Sn 5s and Sn 5p. A shell may have gaps between its marks, so its centre is a mean and needn't be a level. Weight in a distant band can pull a mark far out, and the centre too.", "Densities of states are of both spins, and are converged to about 5%, except beside narrow peaks and in dips. Those at the Fermi level are averaged over about 0.1 eV, so beside a steep edge they take in its tail.", "The rest of the states lies in shells that aren't named, such as most elements' outer s, or in no orbital, as between the atoms. Most metals' empty p shells aren't projected on, so their neighbours' counts and shares take in part of that weight.", "The d shell of Sc is wide enough to take in part of the neighbours' states, so its weight in the filled states and at the Fermi level can be too high.", "These states are calculated without spin–orbit coupling, which would split Ir 5d and Sn 5p."], "values": {"filled_shells": {"Sc 3d": {"electrons_per_atom": 1.8, "centre_eV": -2.16, "lower_mark_eV": -5.5, "upper_mark_eV": -0.3}, "Rh 4d": {"electrons_per_atom": 8.5, "centre_eV": -2.67, "lower_mark_eV": -4.6, "upper_mark_eV": -1.0}, "Ir 5d": {"electrons_per_atom": 8.1, "centre_eV": -2.48, "lower_mark_eV": -3.9, "upper_mark_eV": -1.2}, "Sn 5s": {"electrons_per_atom": 1.4, "centre_eV": -8.03, "lower_mark_eV": -9.6, "upper_mark_eV": -3.6}, "Sn 5p": {"electrons_per_atom": 2.9, "centre_eV": -3.22, "lower_mark_eV": -5.9, "upper_mark_eV": -0.5}}, "states_at_the_fermi_level_per_eV_per_atom": 0.44, "mean_states_per_eV_per_atom_in_ranges_from_the_fermi_level": {"−1.5 to 0 eV": 0.63, "−0.3 to 0 eV": 0.78, "0 to 0.3 eV": 0.29, "0 to 1.5 eV": 0.28}, "shares_at_the_fermi_level_percent": {"Sc 3d": 33, "Sn 5p": 25, "Ir 5d": 20, "Rh 4d": 12, "Sn 5s": 1, "the rest": 10}, "states_at_the_fermi_level_per_eV_per_atom_of_its_element": {"Sc 3d": 0.43, "Rh 4d": 0.46, "Ir 5d": 0.39, "Sn 5s": 0.013, "Sn 5p": 0.33}}, "structure": {"cell": {"a": 7.552, "c": 3.397}, "sites": [["Sc", "3f", 0.3965, 0, 0], ["Rh", "1a", 0, 0, 0], ["Ir", "2d", "1/3", "2/3", 0.5], ["Sn", "3g", 0.7248, 0, 0.5]], "relaxed_in": "r²SCAN", "starting_structure": "a calculated one from the Open Quantum Materials Database"}, "ground_state": {"method": "r²SCAN", "program": "our DFT code", "energy_above_hull_meV_per_atom": 0, "magnetic_order": "none"}, "notes_on_the_results": {"notes": ["Within 1.5 eV of the Fermi level the density of states, per eV and atom and averaged over about 0.1 eV, is highest (0.84) at −0.20 eV. Within 1.5 eV of the Fermi level it is lowest (0.18) at +0.70 eV."]}, "run_times": {"this_property": ["Our DFT code, r²SCAN single point with density of states (9 atoms, 396 k-points, 1,900-point k-mesh for the density of states): 23 s on 16 vCPUs (AMD EPYC)."]}}